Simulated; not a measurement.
{"what": "The least recoil energy that knocks AlBr off a surface, as in sputtering and in the ion step of plasma atomic layer etching", "surface": "a rearranged form of amorphous Al₂O₃ with OH, then modified (OH replaced by Br: 1 in the cell, or 0.9 per nm²)", "kick": "It's given to the group AlBr, led by its Al, along the outward normal. All its atoms get the same velocity, whereas a real collision usually hits one. Of a recoil of the Al alone, only 25% would be the motion of the group as a whole, so its threshold could be quite different.", "series": "Other records change the material, its ending, the modifier, its coverage, the kicked atoms or the angle.", "method": "Born–Oppenheimer molecular dynamics in plane-wave PAW DFT, with r²SCAN in VASP, a cutoff of 400 eV and no dipole correction. It has Γ alone, Gaussian smearing of 0.08 eV, whose free energy it follows, and the PAW files Al, Br, H and O.", "search": "The kicked atoms are given one common velocity, and the rest start still, at 0 K. Velocity Verlet moves them on VASP's forces, with no thermostat and a time step that keeps each move under about 0.1 Å. As bonds stretch, the electrons are solved again from spin-polarised starts, and a lower state is taken. A trial near the threshold then goes back to about where that state became the lower. The energy that it still gains is added to the outward motion of the kicked atoms and their ligands. A trial ends once the leading atom has turned back, or has come clear, with whatever it carries, by 2.5 Å more than the covalent radii's sum and at least 4 Å, or by 0.8 Å less once it's over the whole slab and pulled by under 0.2 eV/Å. One that does neither in 1.6 ps or 700 steps, or that nears the slab's next image, counts as not leaving. One that is clear counts as leaving if it has energy to spare. That is its kinetic energy along the normal, less the binding that remains and the numerical drift of the total energy, of which a hot molecule, or one with atoms that weren't kicked, is charged only its rise's share. The binding comes from the slab and the fragment calculated apart, each neutral and as it stands. Kicks are tried until one that takes it off and one that doesn't lie within 6%. That assumes that a stronger kick never does less, which can fail where the atom runs into others or can take them with it. Where that seemed likely, a weaker kick was tried too.", "limits": "This is one site and one direction, and counts only the first flight. What leaves is taken to be neutral, and the electrons stay in their lowest state that was found. Their total spin is free to change, which a real flight may be too quick for, and would then cost more. There are no vibrations, which would spread the threshold, and no spin–orbit coupling, which would lower it for a heavy open-shell atom. It isn't the ion energy at which sputtering begins, since an ion passes on only part of its energy, and that has to be turned outwards.", "check_against_measurements": "Three thresholds in r²SCAN were checked against electron-beam damage. A threshold's largest part is the energy to free an atom, which was checked by 24 elements' cohesive energies, without zero-point or spin–orbit terms. In r²SCAN those are a mean of 0.36 eV (6%) off, and the differences between elements 0.51 eV (25%), of which 94% have the right sign. The three thresholds meet the marks that were set beforehand, and those differences miss theirs, of 20%. Neither check has a surface of this sort, so it's unchecked.", "slab": "Al₃₆BrH₁₃O₆₀, over 111 Å². The slab was cut from a glass that the learned potential PET-MAD-S 1.6 quenched from the melt, and that r²SCAN+rVV10 relaxed to zero stress. Its lower part is held, and carries three split water molecules. That potential placed the water, and annealed the slab, and r²SCAN+rVV10 then chose among several forms. This is one patch of 1.1 nm² of one glass, whose sites differ from each other and from other patches'. All that, and any count in its name, describes the surface as it was first made. A further search with nothing added, on learned potentials and then in DFT, found a rearranged form, which is the start here. Its energy against the first, in eV a cell, is -0.96 in r²SCAN+rVV10, -0.97 in RPBE and -1.06 in rev-vdW-DF2. Back bonds broken: 7 Al–O. New ones: 8 Al–O. It has 2 fewer OH and 1 more H₂O. Some H has gone into the slab, down to 3.7 Å under its top cation. A real surface needn't have this form. The modified layer is the lowest, in r²SCAN+rVV10 in our DFT code, of those that learned potentials proposed after 4,666 trial structures. A plasma leaves a layer that is less ordered, and often thicker. Its lattice is r²SCAN+rVV10's, from our DFT code. Its free atoms were relaxed in r²SCAN in VASP, to a largest force of 0.03 eV/Å.", "threshold_in_r²SCAN": {"eV": 55.5, "between_eV": [55.42, 58.54], "found": "where the spare energy vanishes, by interpolation", "the_Al_leaves_just_above_it_as": "Al"}, "doubts": ["Some of these results are doubtful; see the notes after them."], "the_kicked_atoms": {"about": "In r²SCAN, before the kick. Bonds are judged by distance, up to 1.25 times the covalent radii's sum, but none is counted between a compound's cations, and only one for an H on a non-metal. Bader's charges scatter by about 0.1 e between like atoms.", "kicked_mass_Da": 106.9, "depth_of_the_Al_under_the_highest_atom_Å": 2.6, "bonds_to_the_rest_Å": {"Al–O": [1.79, 1.81, 1.82]}, "bonds_within_the_group_Å": {"Al–Br": [2.34]}, "Bader_charges_e": {"the_kicked_Al": 2.44, "the_whole_group": 1.66, "mean_of_the_atoms_that_hold_it": {"O": -1.66}}, "the_slab's_gap_on_these_k_points_eV": 4.24}, "frozen_removal_energy": {"about": "The energy to take the kicked atoms far away with every atom frozen, theirs and the slab's, as single points on the r²SCAN structure. The slab and the free atoms are each neutral, and each the lowest that a few starting spins led to. The other methods start from r²SCAN's electronic states, and only rVV10 has long-range dispersion. Nothing relaxes, so it's more than a desorption energy.", "eV": {"r²SCAN": 11.55, "r²SCAN+rVV10": 11.84, "PBEsol": 11.14, "RPBE": 9.7, "HSE06": 11.5}, "the_methods": "agree that it costs energy", "spread_eV": 2.14, "spread_%_of_r²SCAN's": 18.5, "moments_in_r²SCAN_μB": {"free AlBr": 0, "the slab that is left": 2.0}}, "trials_in_r²SCAN": [{"kick_eV": 16.47, "outcome": "the Al turned back", "kicked_atoms_that_tore_off_the_Al": ["Br"], "others_that_flew_clear_and_were_taken_out": ["Br, with 6.66 eV along the normal"], "after_fs": 84, "steps_calculated": 56, "highest_rise_of_the_group's_centre_Å": 2.41, "gained_by_changes_of_spin_state_eV": 0.01, "drift_of_the_total_energy_%_of_the_kick": 0.9}, {"kick_eV": 20.59, "outcome": "the Al turned back", "kicked_atoms_that_tore_off_the_Al": ["Br"], "others_that_flew_clear_and_were_taken_out": ["Br, with 9.5 eV along the normal"], "after_fs": 75, "steps_calculated": 52, "highest_rise_of_the_group's_centre_Å": 2.78, "gained_by_changes_of_spin_state_eV": 0.03, "drift_of_the_total_energy_%_of_the_kick": 0.5}, {"kick_eV": 25.74, "outcome": "the Al turned back", "kicked_atoms_that_tore_off_the_Al": ["Br"], "others_that_flew_clear_and_were_taken_out": ["Br, with 12.74 eV along the normal"], "after_fs": 85, "steps_calculated": 64, "highest_rise_of_the_group's_centre_Å": 3.28, "gained_by_changes_of_spin_state_eV": 0.02, "drift_of_the_total_energy_%_of_the_kick": 0.3}, {"kick_eV": 39.9, "outcome": "the Al turned back", "kicked_atoms_that_tore_off_the_Al": ["Br"], "others_that_flew_clear_and_were_taken_out": ["Br, with 22.63 eV along the normal"], "after_fs": 123, "steps_calculated": 101, "highest_rise_of_the_group's_centre_Å": 4.11, "gained_by_changes_of_spin_state_eV": 0.04, "drift_of_the_total_energy_%_of_the_kick": 0.3}, {"kick_eV": 49.67, "outcome": "the Al turned back", "kicked_atoms_that_tore_off_the_Al": ["Br"], "others_that_flew_clear_and_were_taken_out": ["Br, with 30.13 eV along the normal"], "after_fs": 121, "steps_calculated": 107, "highest_rise_of_the_group's_centre_Å": 4.8, "gained_by_changes_of_spin_state_eV": 0.02, "drift_of_the_total_energy_%_of_the_kick": 0.1}, {"kick_eV": 55.42, "outcome": "Al comes clear, but would fall back", "kicked_atoms_that_tore_off_the_Al": ["Br"], "others_that_flew_clear_and_were_taken_out": ["Br, with 33.87 eV along the normal"], "after_fs": 138, "steps_calculated": 128, "highest_rise_of_the_group's_centre_Å": 6.97, "kinetic_energy_along_the_normal_eV": 1.2, "binding_that_remains_eV": 1.24, "spare_eV": -0.04, "gained_by_changes_of_spin_state_eV": 0.04, "drift_of_the_total_energy_%_of_the_kick": 0.0}, {"kick_eV": 58.54, "outcome": "Al leaves", "kicked_atoms_that_tore_off_the_Al": ["Br"], "others_that_flew_clear_and_were_taken_out": ["Br, with 35.47 eV along the normal"], "after_fs": 103, "steps_calculated": 110, "highest_rise_of_the_group's_centre_Å": 6.67, "kinetic_energy_along_the_normal_eV": 3.71, "binding_that_remains_eV": 1.05, "spare_eV": 2.64, "gained_by_changes_of_spin_state_eV": 0.01, "drift_of_the_total_energy_%_of_the_kick": 0.0}, {"kick_eV": 61.84, "outcome": "AlBr leaves, and is so stretched that it may come apart", "kicked_atoms_that_tore_off_the_Al": ["Br"], "after_fs": 88, "steps_calculated": 103, "highest_rise_of_the_group's_centre_Å": 6.37, "kinetic_energy_along_the_normal_eV": 42.33, "binding_that_remains_eV": 0.55, "spare_eV": 41.75, "gained_by_changes_of_spin_state_eV": 0.01, "drift_of_the_total_energy_%_of_the_kick": 0.1}], "the_slowest_flight_that_left": {"about": "In r²SCAN, after the kick of 58.54 eV. The rise, the kinetic energy and the pull are along the normal, for the centre of mass of the kicked atoms with any ligands that hung on them, less any that have broken away. Their moment is that within the PAW spheres, which hold only part of it.", "columns": ["fs", "rise_Å", "kinetic_energy_eV", "the_cell's_potential_energy_eV", "pull_back_eV_per_Å", "moment_μB"], "rows": [[5.26, 0.54, 56.93, 1.57, 5.18, 0.0], [10.54, 1.07, 53.74, 4.39, 6.57, 0.0], [15.87, 1.58, 50.36, 7.02, 6.35, 0.0], [20.36, 2.01, 47.93, 8.73, 5.02, 0.16], [25.81, 2.51, 45.79, 10.08, 3.63, 0.32], [31.33, 3.0, 44.21, 11.1, 2.87, 0.44], [37.85, 3.58, 42.7, 12.53, 2.46, 0.5], [43.49, 4.07, 41.57, 13.37, 2.06, 0.49], [49.18, 4.56, 40.67, 13.63, 1.63, 0.42], [54.89, 5.05, 40.01, 13.64, 1.21, 0.36], [60.62, 5.54, 39.48, 13.48, 0.96, 0.34], [91.89, 6.08, 3.93, 16.26, 0.49, 0.06], [100.75, 6.54, 3.75, 16.28, 0.31, 0.07]], "hardest_pull_eV_per_Å": 6.61, "at_a_rise_of_Å": 1.15, "as_Al_comes_clear": {"angle_from_the_normal_deg": 22, "kinetic_energy_of_its_sideways_motion_eV": 0.62, "kinetic_energy_of_the_slab_eV": 2.3, "largest_move_of_an_atom_of_the_slab_Å": 1.53}}, "tests_of_the_method": {"The frozen removal energy in r²SCAN on a shifted 2×2 mesh": {"eV": 11.57, "difference_eV": 0.02, "difference_%": 0.1}, "The frozen removal energy in r²SCAN with harder or semicore PAW files at 600 eV": {"eV": 11.5, "difference_eV": -0.05, "difference_%": -0.4}}, "structure": {"about": "In Å, with atoms counted from 0.", "cell": [[10.363, 0.0, 0.0], [-0.074, 10.699, 0.0], [0.0, 0.0, 25.9]], "symbols": ["Al", "Al", "O", "O", "O", "Al", "O", "Al", "O", "O", "O", "Al", "O", "O", "O", "Al", "O", "Al", "Al", "Al", "Al", "O", "O", "O", "O", "Al", "O", "O", "O", "Al", "O", "Al", "O", "Al", "Al", "O", "O", "O", "O", "Al", "O", "O", "Al", "O", "H", "H", "O", "H", "H", "O", "H", "H", "Al", "Al", "O", "O", "O", "O", "O", "Al", "O", "Al", "Al", "O", "O", "Al", "O", "Al", "Al", "Al", "O", "Al", "O", "O", "Al", "O", "O", "Al", "Al", "O", "Al", "O", "Al", "Al", "Al", "Al", "Al", "O", "O", "O", "O", "O", "O", "O", "H", "O", "O", "O", "O", "O", "H", "O", "O", "H", "O", "H", "H", "H", "H", "Br"], "positions": [[1.776, 5.05, 4.104], [1.059, 2.227, 4.485], [7.309, 9.059, 3.923], [9.895, 2.857, 3.856], [2.843, 6.349, 4.106], [8.641, 10.293, 4.097], [2.407, 3.369, 4.13], [9.449, 4.684, 4.081], [7.394, 1.112, 4.008], [9.609, 8.793, 4.656], [0.419, 4.942, 5.326], [3.141, 7.388, 5.432], [5.21, 2.731, 4.013], [3.776, 9.044, 5.201], [1.708, 0.529, 4.281], [8.071, 7.672, 4.858], [9.387, 0.712, 5.424], [8.473, 2.212, 4.85], [3.864, 3.176, 5.336], [5.698, 9.097, 4.78], [2.936, 10.63, 5.5], [1.593, 7.613, 6.329], [4.031, 1.361, 5.509], [7.882, 4.029, 4.639], [8.667, 6.339, 3.703], [10.305, 8.272, 6.16], [9.011, 7.104, 6.36], [6.329, 7.542, 5.528], [4.096, 6.629, 6.674], [0.954, 4.024, 6.782], [0.801, 2.328, 6.245], [0.226, 0.58, 6.739], [2.728, 4.054, 6.619], [5.694, 1.061, 4.626], [6.879, 4.149, 6.114], [1.936, 10.629, 6.955], [9.971, 9.604, 7.252], [5.972, 10.427, 5.972], [5.134, 4.168, 6.174], [5.875, 6.843, 7.183], [7.274, 5.504, 7.122], [7.605, 2.534, 6.503], [4.009, 4.947, 7.604], [0.467, 5.129, 2.828], [0.559, 4.656, 2.0], [9.216, 6.821, 3.071], [5.081, 10.394, 3.52], [5.632, 10.403, 2.731], [5.85, 3.325, 3.611], [9.748, 10.666, 2.761], [9.607, 0.713, 2.198], [1.074, 0.032, 3.696], [8.953, 5.983, 7.775], [1.763, 7.215, 8.047], [10.014, 4.481, 7.882], [5.202, 5.761, 8.67], [2.46, 5.698, 8.548], [9.821, 1.293, 8.275], [0.065, 7.076, 8.52], [5.991, 10.044, 7.668], [4.192, 3.151, 8.423], [10.232, 4.348, 9.676], [2.732, 10.358, 8.503], [8.687, 5.621, 9.676], [2.447, 8.635, 8.898], [9.071, 9.98, 8.781], [6.181, 8.338, 8.219], [8.014, 1.76, 8.028], [6.184, 2.723, 10.629], [0.459, 1.655, 9.917], [4.532, 10.518, 8.616], [4.949, 5.646, 10.413], [2.112, 11.677, 9.479], [6.906, 2.491, 9.097], [3.185, 2.659, 9.818], [3.619, 4.249, 10.697], [8.573, 8.466, 9.672], [6.82, 8.321, 9.906], [2.692, 8.323, 10.668], [7.604, 0.013, 8.197], [8.767, 2.854, 12.085], [-0.76, 2.931, 10.561], [2.329, 5.342, 10.287], [4.835, -0.007, 10.439], [7.871, 10.839, 11.339], [9.897, 7.116, 10.281], [7.598, 5.667, 11.141], [1.164, 12.15, 11.716], [11.013, 5.619, 10.689], [3.395, 6.73, 10.858], [3.614, -0.974, 11.161], [7.374, 1.813, 11.723], [8.363, 4.542, 12.459], [8.854, 6.909, 11.823], [1.813, 11.439, 11.838], [1.443, 3.305, 9.559], [9.783, 2.171, 13.317], [4.673, 1.74, 10.698], [6.241, 4.446, 11.032], [6.311, 6.92, 10.828], [5.116, 2.839, 8.384], [9.397, 10.844, 10.404], [0.876, 8.286, 11.049], [0.481, 9.151, 11.254], [6.425, 9.971, 10.657], [11.015, 1.624, 12.522], [9.37, 12.217, 13.94], [8.634, 7.687, 12.359], [9.067, 5.063, 12.875], [8.277, 9.789, 13.392]], "held_atoms": [0, 1, 2, 3, 4, 5, 6, 7, 8, 9, 10, 11, 12, 13, 14, 15, 16, 17, 18, 19, 20, 21, 22, 23, 24, 25, 26, 27, 28, 29, 30, 31, 32, 33, 34, 35, 36, 37, 38, 39, 40, 41, 42, 43, 44, 45, 46, 47, 48, 49, 50, 51], "kicked_atoms": [84, 109], "direction_of_the_kick": [0, 0, 1], "moves_of_over_0.2_Å_by_the_end_of_the_trial_at_58.54_eV": {"Al 61": [-0.13, -0.19, 0.25], "Al 68": [-0.1, -0.02, 0.25], "Al 69": [0.29, -0.13, 0.01], "O 72": [0.3, 0.27, -0.16], "O 73": [0.21, -0.17, 0.41], "Al 74": [0.18, 0.06, 0.09], "Al 80": [0.05, -0.27, 0.33], "O 81": [0.17, -0.42, 0.39], "Al 83": [-0.16, -0.1, 0.08], "Al 84": [0.05, 1.44, 6.67], "Al 86": [0.03, -0.19, 0.07], "O 87": [0.35, -0.2, 0.11], "O 90": [-0.4, 0.18, 0.02], "O 91": [-0.4, 0.41, 0.84], "O 92": [0.33, -0.1, 0.0], "H 94": [0.37, -0.22, -0.16], "O 95": [0.0, 0.03, 0.21], "O 96": [-0.19, -0.28, 0.61], "O 101": [1.23, -0.32, -0.85], "H 103": [0.05, 0.02, -0.59], "O 104": [-0.55, -0.43, -0.04], "H 105": [0.35, -0.61, 0.04], "H 106": [0.82, 0.97, 0.38], "H 107": [-0.28, -0.18, -0.11], "H 108": [0.34, 0.02, -0.3], "Br 109": [-0.1, 0.25, 8.18]}}, "notes_on_the_results": {"doubts": ["A kick of 16.47 eV already tears Br off the Al, which stays. So the kick that the Al needs doesn't show how strongly it's held."]}, "run_times": ["r²SCAN relaxation in VASP (110 atoms): 403 s on 32 vCPUs (AMD EPYC).", "single point in VASP (r²SCAN), 9 runs (108 to 110 atoms): 46 to 1,026 s each on 32 vCPUs (AMD EPYC, Intel Xeon).", "single points of a free atom or molecule in VASP, in several spin states (r²SCAN), 4 runs (1 to 2 atoms): 30 to 117 s each on 16 vCPUs (AMD EPYC, Intel Xeon).", "a leg of a r²SCAN trajectory in VASP, 22 runs (110 atoms): 951 to 5,432 s each on 32 vCPUs (AMD EPYC, Intel Xeon).", "single points in VASP (r²SCAN, r²SCAN+rVV10, PBEsol, RPBE), 2 runs (108 to 110 atoms): 128 to 739 s each on 32 vCPUs (AMD EPYC).", "single points of a free atom or molecule in VASP, in several spin states (r²SCAN, r²SCAN+rVV10, PBEsol, RPBE) (2 atoms): 121 s on 16 vCPUs (Intel Xeon).", "r²SCAN single point in VASP, with Bader's charges by critic2 (110 atoms): 64 s on 32 vCPUs (AMD EPYC).", "single points in VASP (r²SCAN, HSE06), 2 runs (108 to 110 atoms): 522 to 1,163 s each on 32 vCPUs (AMD EPYC).", "single points of a free atom or molecule in VASP, in several spin states (r²SCAN, HSE06) (2 atoms): 61 s on 16 vCPUs (Intel Xeon)."]}